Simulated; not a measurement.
{"formula": "MnV2O5", "space_group": "Cmcm", "property": "magnetic ordering temperature, exchange couplings and magnons", "method": {"name": "r²SCAN+U (U = 1.7 eV on Mn and 1 eV on V) fit to collinear orders' energies, with a classical Monte Carlo", "program": "The DFT code and UppASD 6.0.2", "known_error": "On oxides and fluorides with a U it was mostly too low, and came within a quarter of the measured ordering temperature for 7 of 9 in our first test but only 1 of 11 in a second, where it gave 0.1 to 2 times the measured one, and it was far too high for a ferromagnetic iodide."}, "notes": ["These values belong to the calculated collinear order, which may well not be the real one, and another order would have others.", "The Curie–Weiss temperature is much rougher than an ordering temperature, and can have the wrong sign where couplings compete.", "A coupling's neighbours are the number of such pairs that an atom of its first site has, on average.", "With a U the couplings and magnons may still be too strong. Classical spins order too low, which can hide that in the temperature.", "The remaining notes are on the crystal's structure and ground state.", "In our tests on oxides, the gap in r²SCAN with a U missed measured ones by 0.5 eV on average, and was about as often too wide as too narrow.", "r²SCAN+U can choose the wrong magnetic order, or give one to a crystal that really has none."], "caution": "Some of these results are doubtful; see the notes after them.", "values": {"neel_temperature_K": 116, "mean_field_temperature_K": 348, "curie_weiss_temperature_K": 94, "model_keeps_the_order": null, "magnon_bandwidth_meV": null, "mean_spins_with_what_they_induce_μB": {"Mn": 5.0, "V": 1.0}, "chief_couplings": [{"pair": "V–V", "distance_Å": 3.02, "neighbours": 1, "spins": "parallel", "J_meV": 7.6}, {"pair": "V–V", "distance_Å": 3.17, "neighbours": 2, "spins": "half opposed", "J_meV": 1.1}, {"pair": "V–V", "distance_Å": 3.65, "neighbours": 1, "spins": "parallel", "J_meV": -5.8}, {"pair": "V–V", "distance_Å": 3.77, "neighbours": 2, "spins": "opposed", "J_meV": -8.2}, {"pair": "V–V", "distance_Å": 5.14, "neighbours": 4, "spins": "half opposed", "J_meV": 0.8}, {"pair": "V–V", "distance_Å": 5.25, "neighbours": 2, "spins": "opposed", "J_meV": -0.6}, {"pair": "Mn–V", "distance_Å": 3.11, "neighbours": 4, "spins": "half opposed", "J_meV": 0.9}, {"pair": "Mn–V", "distance_Å": 3.27, "neighbours": 2, "spins": "parallel", "J_meV": 4.0}, {"pair": "Mn–V", "distance_Å": 3.61, "neighbours": 2, "spins": "parallel", "J_meV": 47.3}, {"pair": "Mn–Mn", "distance_Å": 3.77, "neighbours": 2, "spins": "opposed", "J_meV": -7.6}]}, "structure": {"cell": {"a": 3.771, "b": 9.567, "c": 10.141}, "sites": [["Mn", "4c", 0, 0.1856, 0.25], ["V", "8f", 0, 0.1395, 0.5698], ["O", "4c", 0, 0.7813, 0.25], ["O", "8f", 0, 0.0354, 0.1117], ["O", "8f", 0, 0.3055, 0.0594]], "relaxed_in": "r²SCAN+U (U = 1.7 eV on Mn and 1 eV on V)", "starting_structure": "a calculated one from the Alexandria database"}, "ground_state": {"method": "r²SCAN+U", "program": "dft", "energy_above_hull_meV_per_atom": 24, "magnetic_order": "antiferromagnetic"}, "notes_on_the_results": {"notes": ["The couplings are from the energies of collinear orders, with the relaxed crystal held. 23 runs were made, in cells of up to 32 atoms, of which 1 is left out, for moments that changed their sizes or directions. The k-meshes have 24 to 48 points.", "They are fitted to E = −Σ J e·e over pairs of unit vectors, so a positive J favours parallel spins. There are 16 couplings, out to 5.7 Å, which take in those of longer bonds. Of the couplings, 6 are too small to tell from none, and taken as none. The fit misses the energies by 0.50 meV per spin, where those energies span 85 meV per spin.", "All of one atom's couplings add up to: Mn +118, V +70.6 meV. In such a sum each counts as positive where it favours this order. In the model, parallel spins lie 14 meV per spin above this order, with the structure held.", "Cooled in UppASD, the model ends in a spiral or canted state, 0.12 meV per spin below this order. That gain is 0.3% of the cooled state's energy. In that state the Mn–V pairs at 3.11 Å that are opposed in this order have a mean cosine of +0.05, and the V–V pairs at 5.14 Å that are opposed in this order have a mean cosine of +0.05. The gain is under twice what the fit misses its own energies by, so it doesn't show which state is really lower.", "In a classical Monte Carlo (UppASD) the cooled state orders at 116 K, against 348 K in mean field. That state isn't the collinear order that was calculated, but is nearly level with it and has no net moment either, so its temperatures are taken for the crystal's.", "With the same couplings, quantum spins that all had one S would have mean-field and Curie–Weiss temperatures (S + 1)/S times as large as these classical ones. But the model's moments differ in size, and if the real spins do too, no such factor holds."]}, "run_times": {"this_property": ["r²SCAN+U single point, 9 runs (32 atoms, spin-polarised): from 10 s (24 k-points) to 41 s (36 k-points) on 16 vCPUs (AMD EPYC), summing to 3.1 min.", "r²SCAN+U single point, 14 runs (spin-polarised): from 19 s (16 atoms, 48 k-points) to 70 s (32 atoms, 24 k-points) on 4 vCPUs (AMD EPYC), summing to 8.3 min.", "UppASD, classical Heisenberg Monte Carlo temperature scan with the model's ground state and spin waves (12 spins and 84 couplings per cell, supercells of some thousands of spins): 37 s on 16 vCPUs (Intel Xeon).", "Together these used 93 vCPU-minutes."]}}